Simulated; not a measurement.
{"series": "Core levels after adsorption of EtSH on hydroxylated crystalline oxides", "what_changes": "the oxide", "about": "These values are gathered from the members' own records, and the series may have further members that aren't given here. A pair of members is compared in the methods that have both. The methods disagree on it if two put it in opposite orders, each by more than any stated margin, and it's otherwise too close to tell if one is within that margin. Signs are counted likewise. A percentage is null where the mean size is within the margin. Agreement between methods doesn't show that they're right.", "quantities": [{"quantity": "S 2p3/2 binding energy from the clean face's vacuum level, in eV", "methods_and_checks": ["Plane-wave PAW DFT in VASP 6.6.1, as the difference of total energies with and without a core hole, corrected on a surface for the hole's periodic images. Each functional takes the same structure, which r²SCAN+rVV10 in our DFT code relaxed, mostly from a learned potential's proposal. Each element's binding energies are tied to one measured line, so the functionals' agreement on their size shows little, and it's their changes between members that test them. The runs have a frozen core, and on our test molecules r²SCAN's 2p shifts of Al, Si, P and S were on average 6 to 7% larger than all-electron PySCF's, by up to 0.6 eV, and some metals' were off by as large a share or more. A small shift whose initial- and final-state parts nearly cancel can be off by a larger one. A member with unlike atoms of an element gives the sort that its note names. Unless the quantity names an element, that atom can be of another element from one member to the next, as the one that binds comes first. Outside metals each face has its own zero, its vacuum level, so a change of binding energy between faces includes that of their potentials, and spectra wouldn't show it as it stands. Members can differ in their site and coverage, and their own records have the known errors."], "members": [{"member": "hydroxylated anatase TiO₂(001), with 4.7 terminal OH per nm²", "note": "2p3/2 of S in EtSH, bonded to H and C, and to Ti of the surface; its sort is unchecked against measurements", "r²SCAN": 168.96, "HSE06": 169.04, "PBEsol": 168.93}, {"member": "hydroxylated wurtzite ZnO(0001), with 5.6 bridging OH per nm²", "note": "2p3/2 of S in EtSH, bonded to H and C, and to Zn of the surface; its own record has a doubt; its sort is unchecked against measurements", "r²SCAN": 167.32, "HSE06": 167.39, "PBEsol": 167.27}, {"member": "hydroxylated monoclinic ZrO₂(-111), with 4.5 bridging OH per nm²", "note": "2p3/2 of S in EtSH, bonded to H and C, and to Zr of the surface; its sort is unchecked against measurements", "r²SCAN": 168.15, "HSE06": 168.22, "PBEsol": 168.14}, {"member": "hydroxylated monoclinic HfO₂(-111), with 2.3 terminal OH and 2.3 bridging OH per nm²", "note": "2p3/2 of S in EtSH, bonded to H and C, and to Hf of the surface; its sort is unchecked against measurements", "r²SCAN": 168.17, "HSE06": 168.24, "PBEsol": 168.16}], "agreement": {"margin": 0.1, "all methods": {"on_each_member's_sign": {"agree": 4, "disagree": 0}, "on_each_pair's_order": {"agree": 5, "disagree": 0, "too_close_to_tell": 1}}, "HSE06 against r²SCAN": {"on_each_member's_sign": {"agree": 4, "disagree": 0}, "on_each_pair's_order": {"agree": 5, "disagree": 0, "too_close_to_tell": 1}, "mean_difference": 0.0725, "mean_absolute_difference_as_percent_of_the_mean_size": 0.0, "mean_absolute_difference_in_changes_between_members_as_percent_of_their_mean_size": 0.6}, "PBEsol against r²SCAN": {"on_each_member's_sign": {"agree": 4, "disagree": 0}, "on_each_pair's_order": {"agree": 5, "disagree": 0, "too_close_to_tell": 1}, "mean_difference": -0.025, "mean_absolute_difference_as_percent_of_the_mean_size": 0.0, "mean_absolute_difference_in_changes_between_members_as_percent_of_their_mean_size": 2.8}}}, {"quantity": "shift from free EtSH's S bonded to H and C, in eV", "methods_and_checks": ["Plane-wave PAW DFT in VASP 6.6.1, as the difference of total energies with and without a core hole, corrected on a surface for the hole's periodic images. Each functional takes the same structure, which r²SCAN+rVV10 in our DFT code relaxed, mostly from a learned potential's proposal. Each element's binding energies are tied to one measured line, so the functionals' agreement on their size shows little, and it's their changes between members that test them. The runs have a frozen core, and on our test molecules r²SCAN's 2p shifts of Al, Si, P and S were on average 6 to 7% larger than all-electron PySCF's, by up to 0.6 eV, and some metals' were off by as large a share or more. A small shift whose initial- and final-state parts nearly cancel can be off by a larger one. A member with unlike atoms of an element gives the sort that its note names. Unless the quantity names an element, that atom can be of another element from one member to the next, as the one that binds comes first. Outside metals each face has its own zero, its vacuum level, so a change of binding energy between faces includes that of their potentials, and spectra wouldn't show it as it stands. Members can differ in their site and coverage, and their own records have the known errors."], "members": [{"member": "hydroxylated anatase TiO₂(001), with 4.7 terminal OH per nm²", "note": "2p3/2 of S in EtSH, bonded to H and C, and to Ti of the surface; counted from free EtSH's S bonded to H and C; its sort is unchecked against measurements", "r²SCAN": -0.21, "HSE06": -0.15, "PBEsol": -0.29}, {"member": "hydroxylated wurtzite ZnO(0001), with 5.6 bridging OH per nm²", "note": "2p3/2 of S in EtSH, bonded to H and C, and to Zn of the surface; counted from free EtSH's S bonded to H and C; its own record has a doubt; its sort is unchecked against measurements", "r²SCAN": -1.85, "HSE06": -1.8, "PBEsol": -1.94}, {"member": "hydroxylated monoclinic ZrO₂(-111), with 4.5 bridging OH per nm²", "note": "2p3/2 of S in EtSH, bonded to H and C, and to Zr of the surface; counted from free EtSH's S bonded to H and C; its sort is unchecked against measurements", "r²SCAN": -1.02, "HSE06": -0.97, "PBEsol": -1.07}, {"member": "hydroxylated monoclinic HfO₂(-111), with 2.3 terminal OH and 2.3 bridging OH per nm²", "note": "2p3/2 of S in EtSH, bonded to H and C, and to Hf of the surface; counted from free EtSH's S bonded to H and C; its sort is unchecked against measurements", "r²SCAN": -1.0, "HSE06": -0.95, "PBEsol": -1.05}], "agreement": {"margin": 0.1, "all methods": {"on_each_member's_sign": {"agree": 4, "disagree": 0}, "on_each_pair's_order": {"agree": 5, "disagree": 0, "too_close_to_tell": 1}}, "HSE06 against r²SCAN": {"on_each_member's_sign": {"agree": 4, "disagree": 0}, "on_each_pair's_order": {"agree": 5, "disagree": 0, "too_close_to_tell": 1}, "mean_difference": 0.0525, "mean_absolute_difference_as_percent_of_the_mean_size": 5.1, "mean_absolute_difference_in_changes_between_members_as_percent_of_their_mean_size": 0.6}, "PBEsol against r²SCAN": {"on_each_member's_sign": {"agree": 4, "disagree": 0}, "on_each_pair's_order": {"agree": 5, "disagree": 0, "too_close_to_tell": 1}, "mean_difference": -0.0675, "mean_absolute_difference_as_percent_of_the_mean_size": 6.6, "mean_absolute_difference_in_changes_between_members_as_percent_of_their_mean_size": 3.0}}}, {"quantity": "C 1s binding energy from the clean face's vacuum level, in eV", "methods_and_checks": ["Plane-wave PAW DFT in VASP 6.6.1, as the difference of total energies with and without a core hole, corrected on a surface for the hole's periodic images. Each functional takes the same structure, which r²SCAN+rVV10 in our DFT code relaxed, mostly from a learned potential's proposal. Each element's binding energies are tied to one measured line, so the functionals' agreement on their size shows little, and it's their changes between members that test them. The runs have a frozen core, and on our test molecules r²SCAN's 2p shifts of Al, Si, P and S were on average 6 to 7% larger than all-electron PySCF's, by up to 0.6 eV, and some metals' were off by as large a share or more. A small shift whose initial- and final-state parts nearly cancel can be off by a larger one. A member with unlike atoms of an element gives the sort that its note names. Unless the quantity names an element, that atom can be of another element from one member to the next, as the one that binds comes first. Outside metals each face has its own zero, its vacuum level, so a change of binding energy between faces includes that of their potentials, and spectra wouldn't show it as it stands. Members can differ in their site and coverage, and their own records have the known errors."], "members": [{"member": "hydroxylated anatase TiO₂(001), with 4.7 terminal OH per nm²", "note": "1s of C in EtSH, bonded to 2 H, C and S; its sort is unchecked against measurements", "r²SCAN": 290.88, "HSE06": 290.95, "PBEsol": 290.85}, {"member": "hydroxylated wurtzite ZnO(0001), with 5.6 bridging OH per nm²", "note": "1s of C in EtSH, bonded to 2 H, C and S; its own record has a doubt; its sort is unchecked against measurements", "r²SCAN": 289.42, "HSE06": 289.5, "PBEsol": 289.36}, {"member": "hydroxylated monoclinic ZrO₂(-111), with 4.5 bridging OH per nm²", "note": "1s of C in EtSH, bonded to 2 H, C and S; its sort is unchecked against measurements", "r²SCAN": 290.41, "HSE06": 290.47, "PBEsol": 290.38}, {"member": "hydroxylated monoclinic HfO₂(-111), with 2.3 terminal OH and 2.3 bridging OH per nm²", "note": "1s of C in EtSH, bonded to 2 H, C and S; its sort is unchecked against measurements", "r²SCAN": 290.45, "HSE06": 290.5, "PBEsol": 290.41}], "agreement": {"margin": 0.1, "all methods": {"on_each_member's_sign": {"agree": 4, "disagree": 0}, "on_each_pair's_order": {"agree": 5, "disagree": 0, "too_close_to_tell": 1}}, "HSE06 against r²SCAN": {"on_each_member's_sign": {"agree": 4, "disagree": 0}, "on_each_pair's_order": {"agree": 5, "disagree": 0, "too_close_to_tell": 1}, "mean_difference": 0.065, "mean_absolute_difference_as_percent_of_the_mean_size": 0.0, "mean_absolute_difference_in_changes_between_members_as_percent_of_their_mean_size": 2.3}, "PBEsol against r²SCAN": {"on_each_member's_sign": {"agree": 4, "disagree": 0}, "on_each_pair's_order": {"agree": 5, "disagree": 0, "too_close_to_tell": 1}, "mean_difference": -0.04, "mean_absolute_difference_as_percent_of_the_mean_size": 0.0, "mean_absolute_difference_in_changes_between_members_as_percent_of_their_mean_size": 2.3}}}, {"quantity": "shift from free EtSH's C bonded to 2 H, C and S, in eV", "methods_and_checks": ["Plane-wave PAW DFT in VASP 6.6.1, as the difference of total energies with and without a core hole, corrected on a surface for the hole's periodic images. Each functional takes the same structure, which r²SCAN+rVV10 in our DFT code relaxed, mostly from a learned potential's proposal. Each element's binding energies are tied to one measured line, so the functionals' agreement on their size shows little, and it's their changes between members that test them. The runs have a frozen core, and on our test molecules r²SCAN's 2p shifts of Al, Si, P and S were on average 6 to 7% larger than all-electron PySCF's, by up to 0.6 eV, and some metals' were off by as large a share or more. A small shift whose initial- and final-state parts nearly cancel can be off by a larger one. A member with unlike atoms of an element gives the sort that its note names. Unless the quantity names an element, that atom can be of another element from one member to the next, as the one that binds comes first. Outside metals each face has its own zero, its vacuum level, so a change of binding energy between faces includes that of their potentials, and spectra wouldn't show it as it stands. Members can differ in their site and coverage, and their own records have the known errors."], "members": [{"member": "hydroxylated anatase TiO₂(001), with 4.7 terminal OH per nm²", "note": "1s of C in EtSH, bonded to 2 H, C and S; counted from free EtSH's C bonded to 2 H, C and S; its sort is unchecked against measurements", "r²SCAN": -0.66, "HSE06": -0.6, "PBEsol": -0.73}, {"member": "hydroxylated wurtzite ZnO(0001), with 5.6 bridging OH per nm²", "note": "1s of C in EtSH, bonded to 2 H, C and S; counted from free EtSH's C bonded to 2 H, C and S; its own record has a doubt; its sort is unchecked against measurements", "r²SCAN": -2.12, "HSE06": -2.06, "PBEsol": -2.22}, {"member": "hydroxylated monoclinic ZrO₂(-111), with 4.5 bridging OH per nm²", "note": "1s of C in EtSH, bonded to 2 H, C and S; counted from free EtSH's C bonded to 2 H, C and S; its sort is unchecked against measurements", "r²SCAN": -1.13, "HSE06": -1.08, "PBEsol": -1.2}, {"member": "hydroxylated monoclinic HfO₂(-111), with 2.3 terminal OH and 2.3 bridging OH per nm²", "note": "1s of C in EtSH, bonded to 2 H, C and S; counted from free EtSH's C bonded to 2 H, C and S; its sort is unchecked against measurements", "r²SCAN": -1.09, "HSE06": -1.05, "PBEsol": -1.17}], "agreement": {"margin": 0.1, "all methods": {"on_each_member's_sign": {"agree": 4, "disagree": 0}, "on_each_pair's_order": {"agree": 5, "disagree": 0, "too_close_to_tell": 1}}, "HSE06 against r²SCAN": {"on_each_member's_sign": {"agree": 4, "disagree": 0}, "on_each_pair's_order": {"agree": 5, "disagree": 0, "too_close_to_tell": 1}, "mean_difference": 0.0525, "mean_absolute_difference_as_percent_of_the_mean_size": 4.2, "mean_absolute_difference_in_changes_between_members_as_percent_of_their_mean_size": 1.6}, "PBEsol against r²SCAN": {"on_each_member's_sign": {"agree": 4, "disagree": 0}, "on_each_pair's_order": {"agree": 5, "disagree": 0, "too_close_to_tell": 1}, "mean_difference": -0.08, "mean_absolute_difference_as_percent_of_the_mean_size": 6.4, "mean_absolute_difference_in_changes_between_members_as_percent_of_their_mean_size": 2.3}}}, {"quantity": "shift from free EtSH's C bonded to 3 H and C, in eV", "methods_and_checks": ["Plane-wave PAW DFT in VASP 6.6.1, as the difference of total energies with and without a core hole, corrected on a surface for the hole's periodic images. Each functional takes the same structure, which r²SCAN+rVV10 in our DFT code relaxed, mostly from a learned potential's proposal. Each element's binding energies are tied to one measured line, so the functionals' agreement on their size shows little, and it's their changes between members that test them. The runs have a frozen core, and on our test molecules r²SCAN's 2p shifts of Al, Si, P and S were on average 6 to 7% larger than all-electron PySCF's, by up to 0.6 eV, and some metals' were off by as large a share or more. A small shift whose initial- and final-state parts nearly cancel can be off by a larger one. A member with unlike atoms of an element gives the sort that its note names. Unless the quantity names an element, that atom can be of another element from one member to the next, as the one that binds comes first. Outside metals each face has its own zero, its vacuum level, so a change of binding energy between faces includes that of their potentials, and spectra wouldn't show it as it stands. Members can differ in their site and coverage, and their own records have the known errors."], "members": [{"member": "hydroxylated anatase TiO₂(001), with 4.7 terminal OH per nm²", "note": "1s of C in EtSH, bonded to 3 H and C; counted from free EtSH's C bonded to 3 H and C; its sort is unchecked against measurements", "r²SCAN": -0.56, "HSE06": -0.53, "PBEsol": -0.62}, {"member": "hydroxylated wurtzite ZnO(0001), with 5.6 bridging OH per nm²", "note": "1s of C in EtSH, bonded to 3 H and C; counted from free EtSH's C bonded to 3 H and C; its own record has a doubt; its sort is unchecked against measurements", "r²SCAN": -1.96, "HSE06": -1.92, "PBEsol": -2.06}, {"member": "hydroxylated monoclinic ZrO₂(-111), with 4.5 bridging OH per nm²", "note": "1s of C in EtSH, bonded to 3 H and C; counted from free EtSH's C bonded to 3 H and C; its sort is unchecked against measurements", "r²SCAN": -0.83, "HSE06": -0.8, "PBEsol": -0.88}, {"member": "hydroxylated monoclinic HfO₂(-111), with 2.3 terminal OH and 2.3 bridging OH per nm²", "note": "1s of C in EtSH, bonded to 3 H and C; counted from free EtSH's C bonded to 3 H and C; its sort is unchecked against measurements", "r²SCAN": -0.72, "HSE06": -0.7, "PBEsol": -0.79}], "agreement": {"margin": 0.1, "all methods": {"on_each_member's_sign": {"agree": 4, "disagree": 0}, "on_each_pair's_order": {"agree": 5, "disagree": 0, "too_close_to_tell": 1}}, "HSE06 against r²SCAN": {"on_each_member's_sign": {"agree": 4, "disagree": 0}, "on_each_pair's_order": {"agree": 5, "disagree": 0, "too_close_to_tell": 1}, "mean_difference": 0.03, "mean_absolute_difference_as_percent_of_the_mean_size": 2.9, "mean_absolute_difference_in_changes_between_members_as_percent_of_their_mean_size": 1.4}, "PBEsol against r²SCAN": {"on_each_member's_sign": {"agree": 4, "disagree": 0}, "on_each_pair's_order": {"agree": 5, "disagree": 0, "too_close_to_tell": 1}, "mean_difference": -0.07, "mean_absolute_difference_as_percent_of_the_mean_size": 6.9, "mean_absolute_difference_in_changes_between_members_as_percent_of_their_mean_size": 3.7}}}, {"quantity": "shift from the substrate's own line, of a surface atom that the species has changed, in eV", "methods_and_checks": ["Plane-wave PAW DFT in VASP 6.6.1, as the difference of total energies with and without a core hole, corrected on a surface for the hole's periodic images. Each functional takes the same structure, which r²SCAN+rVV10 in our DFT code relaxed, mostly from a learned potential's proposal. Each element's binding energies are tied to one measured line, so the functionals' agreement on their size shows little, and it's their changes between members that test them. The runs have a frozen core, and on our test molecules r²SCAN's 2p shifts of Al, Si, P and S were on average 6 to 7% larger than all-electron PySCF's, by up to 0.6 eV, and some metals' were off by as large a share or more. A small shift whose initial- and final-state parts nearly cancel can be off by a larger one. A member with unlike atoms of an element gives the sort that its note names. Unless the quantity names an element, that atom can be of another element from one member to the next, as the one that binds comes first. Outside metals each face has its own zero, its vacuum level, so a change of binding energy between faces includes that of their potentials, and spectra wouldn't show it as it stands. Members can differ in their site and coverage, and their own records have the known errors."], "members": [{"member": "hydroxylated anatase TiO₂(001), with 4.7 terminal OH per nm²", "note": "2p3/2 of surface Ti bonded to 5 O, and to S of the species; its sort is unchecked against measurements", "r²SCAN": -0.21, "HSE06": -0.29, "PBEsol": -0.17}, {"member": "hydroxylated wurtzite ZnO(0001), with 5.6 bridging OH per nm²", "note": "2p3/2 of surface Zn bonded to 3 O, and to S of the species; its own record has a doubt; its sort is unchecked against measurements. Its polar slab has a field that, by a PBEsol test of one ending, lowers the top's lines against the substrate's own by roughly 0.2 eV, which can be most of a shift.", "r²SCAN": 0.42, "HSE06": 0.46, "PBEsol": 0.37}, {"member": "hydroxylated monoclinic ZrO₂(-111), with 4.5 bridging OH per nm²", "note": "3d5/2 of surface Zr bonded to 6 O, and to S of the species; its sort is unchecked against measurements", "r²SCAN": -0.26, "HSE06": -0.27, "PBEsol": -0.25}, {"member": "hydroxylated monoclinic HfO₂(-111), with 2.3 terminal OH and 2.3 bridging OH per nm²", "note": "4f7/2 of surface Hf bonded to 6 O, and to S of the species; its sort is unchecked against measurements", "r²SCAN": 0.1, "HSE06": 0.12, "PBEsol": 0.1}], "agreement": {"margin": 0.1, "all methods": {"on_each_member's_sign": {"agree": 3, "disagree": 0, "too_close_to_tell": 1}, "on_each_pair's_order": {"agree": 5, "disagree": 0, "too_close_to_tell": 1}}, "HSE06 against r²SCAN": {"on_each_member's_sign": {"agree": 3, "disagree": 0, "too_close_to_tell": 1}, "on_each_pair's_order": {"agree": 5, "disagree": 0, "too_close_to_tell": 1}, "mean_difference": -0.0075, "mean_absolute_difference_as_percent_of_the_mean_size": 15.2, "mean_absolute_difference_in_changes_between_members_as_percent_of_their_mean_size": 16.6}, "PBEsol against r²SCAN": {"on_each_member's_sign": {"agree": 3, "disagree": 0, "too_close_to_tell": 1}, "on_each_pair's_order": {"agree": 5, "disagree": 0, "too_close_to_tell": 1}, "mean_difference": 0.0, "mean_absolute_difference_as_percent_of_the_mean_size": 10.1, "mean_absolute_difference_in_changes_between_members_as_percent_of_their_mean_size": 11.9}}}]}